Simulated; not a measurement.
{"fragment": "CH3CH2CHC", "formula": "C4H6", "face": "NiSi(111)", "about": "Part of a network of reactions for the thermal atomic layer deposition of NiSi on itself. The slab was cut from the crystal at rev-vdW-DF2's lattice (a = 5.156, b = 3.364, c = 5.600 Å), and is 8.2 Å thick, with its lowest 57% of atoms held and Ni and Si outermost. In rev-vdW-DF2 it had the lowest surface energy, by only 1 to 3%, of 39 endings of 9 low-index faces that aren't polar, each in its smallest cell, at chemical potentials midway between those of the film's equilibria with its two neighbouring solids. In rev-vdW-DF2's tests of this slab with Cl, CO and an adatom, a finer k-mesh than the energies' moved an energy of adsorption by up to 0.01 eV (0.8%), a wider cell (where the site was the same) by 0.009 eV (0.7%), and more held layers by 0.03 eV (2.3%), where the percentages are of those energies' mean size.", "method": "Plane-wave PAW DFT. rev-vdW-DF2 made the structures and vibrations, from starts that learned potentials proposed, and r²SCAN+rVV10, optB88-vdW and RPBE are single points on those structures. optB88-vdW is close kin to rev-vdW-DF2, so their agreement shows little, and RPBE has no dispersion, so it binds large fragments too weakly. A star marks what is adsorbed. Each fragment is alone in its cell on a clean face, where a film that grows is crowded and rough. Energies are electronic, with no zero-point energy unless they say so. The slab is Ni42Si48, with its lowest 51 atoms held, in a cell of 1.16 nm² by 25 Å, with a dipole correction. Its k-mesh is 2×2 shifted for structures and 3×3 shifted for energies, which are extrapolated from a Gaussian smearing of 0.2 eV. Each energy had a search for lower electronic states. rev-vdW-DF2's also tested for a magnet, and the other methods have spin only where it found one. Free molecules and solids were relaxed in rev-vdW-DF2 too, in cells and meshes of their own, and each method has one cutoff for them and the slab. Atoms count as bonded within 1.22 times the sum of their covalent radii plus 0.1 Å, and hollows of different stacking aren't told apart. Wavenumbers are with the slab held still, so by the reduced mass the stretch of a bond to one of its atoms is too low, by up to about half where that atom is much the lighter.", "search": "The learned potential PET-MAD relaxed 112 starts, which were made by docking it at random sites. It then tried 64 changes to the lowest. Another learned potential relaxed 144 more starts. DFT relaxed 5 of the proposed structures.", "known_errors": ["Against 9 binding energies of H, O and small molecules on Ru, Rh and Ir, derived from measurements, the mean absolute error was 0.33 eV (29% of the mean size) in rev-vdW-DF2, 0.49 (43%) in r²SCAN+rVV10, 0.33 (29%) in optB88-vdW and 0.29 (25%) in RPBE. In rev-vdW-DF2, all of them were too strong. RPBE's error is mostly that of NH₃ and two alkanes, which it binds too weakly or not at all. In rev-vdW-DF2, 7 differences between them of over 0.2 eV (0.61 on average) were 25% off, and 100% had the right sign. So rev-vdW-DF2 missed our pass mark (0.2 eV and 25%, with differences under 50% off and 85% right in sign). Trends between faces are barely tested. No measured case had a halogen, a precursor or a large ligand, or was on Mo or a compound.", "A random 75 early fragments were searched again, about three times as hard and from another seed. In rev-vdW-DF2 that found a state over 0.1 eV lower (3% of a mean formation energy) in 6 of them, by at most 0.8 eV. The larger ones among them had had about 50 to 65 starts on PET-MAD, where later ones have 112."], "formation_energy_eV": {"reaction": "4 CH4(g) → CH3CH2CHC* + 5 H2(g)", "rev-vdW-DF2": 2.94, "r²SCAN+rVV10": 3.17, "optB88-vdW": 2.93, "RPBE": 4.17, "range": "1.24 eV, 38% of their mean size (0.24 eV without RPBE)", "signs": "agree"}, "in_rev-vdW-DF2": {"bonded": "C to 1 Ni and 2 Si; C to 1 Si", "bonds_to_the_slab_Å": {"C1–Si(s)": [1.86, 1.88], "C1–Ni(s)": [2.13], "C2–Si(s)": [1.95]}, "own_bonds_Å": {"C1–C2": 1.52, "C2–C4": 1.53, "C4–C7": 1.53}, "bader_charge_e": -2.0, "bader_charges_e": {"C1": -1.53, "C2": -0.54, "C4": 0.06, "C7": 0.03}, "work_function_eV": {"clean": 4.92, "with_it": 4.62}, "d_band_centre_of_the_bonded_atoms_when_clean_eV": -2.19, "largest_move_of_a_slab_atom_Å": 0.35, "poses_and_their_eV_above_it_on_the_structures_mesh": [["C to 1 Ni and 2 Si; C to 1 Si", 0.0], ["C to 1 Ni and 2 Si; C to 1 Si", 0.15], ["C to 1 Ni and 3 Si; C to 1 Si", 0.16]], "structure_Å": "C1 0.00 0.00 0.42; C2 0.30 -1.10 1.42; H3 -0.63 -1.64 1.69; C4 1.07 -0.71 2.68; H5 0.46 0.01 3.25; H6 1.99 -0.18 2.40; C7 1.40 -1.92 3.56; H8 0.49 -2.47 3.85; H9 2.06 -2.63 3.02; H10 1.92 -1.61 4.48; Ni(s) 0.46 -0.68 -1.55; Si(s) -1.63 0.22 -0.45; Si(s) 1.46 0.99 -0.23; Si(s) 1.23 -2.16 0.08"}, "run_times": ["a search for a fragment's poses with the learned potential PET-MAD (100 atoms): 822 s on 16 vCPUs (AMD EPYC).", "relaxations with a learned potential, and not DFT (100 atoms): 24 s on one shared H100.", "rev-vdW-DF2 relaxation of a slab, 6 runs (90 to 100 atoms): 40 to 145 s each on 16 vCPUs (AMD EPYC).", "rev-vdW-DF2 single point on a slab, with a search for lower electronic states, 3 runs (90 to 100 atoms): 27 to 256 s each on 16 vCPUs (AMD EPYC).", "r²SCAN+rVV10 single point on a slab, with a search for lower electronic states, 2 runs (90 to 100 atoms): 126 to 167 s each on 16 vCPUs (AMD EPYC).", "optB88-vdW single point on a slab, with a search for lower electronic states, 2 runs (90 to 100 atoms): 44 to 84 s each on 16 vCPUs (AMD EPYC).", "RPBE single point on a slab, with a search for lower electronic states, 2 runs (90 to 100 atoms): 29 to 40 s each on 16 vCPUs (AMD EPYC).", "rev-vdW-DF2 force constants of an adsorbate by finite differences in the DFT code, 2 runs (100 atoms): 523 to 559 s each on 16 vCPUs (AMD EPYC)."]}